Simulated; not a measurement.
{"material": "In(101) on V-ended SrVO₃(001) (cubic perovskite structure)", "family": "metal films on metallic oxides", "design": {"metal": "In(101)", "substrate": "SrVO3(001):V"}, "interface": "In(101) on V-ended SrVO₃(001) (cubic perovskite structure)", "metal_structure": "body-centred tetragonal", "model": "A clean film on a clean face, at 0 K. It is strained to a common cell with at least six of its atoms to a layer, and never to a smaller one or a multiple of that, even where the two lattices match, so it usually meets the face at many different sites. The work of adhesion is the work to part them, or twice the metal's surface energy if that is less. The contact angle follows from it by the Young–Dupré equation.", "method": "r²SCAN+rVV10 with PAW at 450 eV, in the DFT code. The learned potential PET-MAD searched for the face's reconstruction and the film's placing, and DFT relaxed the lowest that it found, with the ceramic's lower half held and the film's outer layers rigid. There is no dipole correction. Each material's crystal and surface energy, and an insulator's band edges, were calculated once beforehand, and aren't among this design's timed runs.", "check_against_measurements": {"summary": "No measurement of wetting was found for these crystals, so the values are unchecked. On insulating oxides and halides, the same method's changes were 0.73 J/m² off, against 0.84 for predicting none.", "properties": {}}, "warnings": ["This face's ending names its highest atoms, or an ionic crystal's highest cation, which needn't make up its whole outer plane."], "caution": "Some of these results are doubtful; see the notes after them.", "work_of_adhesion_J_per_m2": 0.85, "work_to_part_J_per_m2": 0.85, "work_to_part_before_sides_relax_J_per_m2": 0.98, "work_to_part_by_PET_MAD_J_per_m2": 0.42, "given_back_as_sides_relax_J_per_m2": {"film": 0.06, "ceramic": 0.06}, "contact_angle_degrees": 49, "metal_surface_energy_J_per_m2": 0.52, "ceramic_surface_energy_mean_of_both_faces_J_per_m2": 1.51, "first_layer_above_highest_ceramic_atom_angstrom": 2.49, "first_layer_to_nearest_ceramic_atom": {"In–Sr": {"least_angstrom": 4.56, "mean_angstrom": 4.7, "film_atoms": 8, "film_atoms_near_the_least": 8, "near_means_within_angstrom": 0.35}, "In–O": {"least_angstrom": 2.33, "mean_angstrom": 2.62, "film_atoms": 8, "film_atoms_near_the_least": 4, "near_means_within_angstrom": 0.35}, "In–V": {"least_angstrom": 3.03, "mean_angstrom": 3.1, "film_atoms": 8, "film_atoms_near_the_least": 8, "near_means_within_angstrom": 0.35}}, "in_the_top_angstrom_of_a_cell_of_the_bare_face": "2 O and 1 V", "area_angstrom2": 72.9, "film_principal_strains": [0.0258, -0.0651], "angle_as_laid_between_film_shortest_in_plane_bond_and_face_shortest_repeat_degrees": 18.4, "k_mesh": [3, 3, 1], "crystals": ["SrVO₃ is indexed in Pm-3m, with a = 3.818 Å, as DFT relaxed it. It started from the Crystallography Open Database's entry 1512117, which PET-MAD relaxed first."], "structure_relaxed_by_PET_MAD": {"cell_angstrom": [[3.818, 7.636, 0.0], [-7.636, 3.818, 0.0], [0.0, 0.0, 31.595]], "elements": ["Sr", "Sr", "Sr", "Sr", "Sr", "O", "O", "O", "O", "O", "V", "V", "V", "V", "V", "O", "O", "O", "O", "O", "O", "O", "O", "O", "O", "Sr", "Sr", "Sr", "Sr", "Sr", "O", "O", "O", "O", "O", "V", "V", "V", "V", "V", "O", "O", "O", "O", "O", "O", "O", "O", "O", "O", "Sr", "Sr", "Sr", "Sr", "Sr", "O", "O", "O", "O", "O", "V", "V", "V", "V", "V", "O", "O", "O", "O", "O", "O", "O", "O", "O", "O", "In", "In", "In", "In", "In", "In", "In", "In", "In", "In", "In", "In", "In", "In", "In", "In", "In", "In", "In", "In", "In", "In", "In", "In", "In", "In", "In", "In", "In", "In", "In", "In"], "positions_angstrom": [[-3.818, 3.818, 5.658], [-3.818, 7.636, 5.658], [0.0, 0.0, 5.658], [0.0, 3.818, 5.658], [0.0, 7.636, 5.658], [-1.909, 5.727, 5.5], [-1.909, 9.545, 5.5], [-5.726, 5.727, 5.5], [1.909, 5.727, 5.5], [-1.909, 1.909, 5.5], [-1.908, 5.727, 7.398], [-1.908, 9.545, 7.398], [-5.726, 5.727, 7.398], [1.909, 5.727, 7.398], [-1.908, 1.909, 7.398], [-3.818, 5.727, 7.411], [-3.818, 9.545, 7.411], [0.0, 1.909, 7.411], [0.0, 5.727, 7.411], [-3.818, 1.909, 7.411], [-1.908, 3.818, 7.411], [-1.908, 7.636, 7.411], [-5.726, 3.818, 7.411], [-5.726, 7.636, 7.411], [1.909, 7.636, 7.411], [-3.818, 3.818, 9.326], [-3.818, 7.636, 9.326], [0.0, 0.0, 9.326], [0.0, 3.818, 9.326], [0.0, 7.636, 9.326], [-1.909, 5.727, 9.326], [-1.909, 9.545, 9.326], [-5.727, 5.727, 9.326], [1.909, 5.727, 9.326], [-1.909, 1.909, 9.326], [-1.908, 5.731, 11.248], [-1.909, 9.544, 11.245], [-5.727, 5.726, 11.242], [1.909, 5.729, 11.248], [-1.91, 1.906, 11.243], [-3.816, 5.727, 11.247], [-3.817, 9.546, 11.247], [0.0, 1.909, 11.245], [-0.001, 5.726, 11.25], [-3.815, 1.91, 11.25], [-1.908, 3.819, 11.258], [-1.906, 7.636, 11.242], [-5.726, 3.815, 11.249], [1.911, 3.821, 11.251], [1.909, 7.637, 11.24], [-3.82, 3.825, 13.186], [-3.8, 7.634, 13.203], [-7.658, 3.822, 13.2], [-0.002, 3.816, 13.181], [-0.006, 7.638, 13.219], [-1.914, 5.748, 13.18], [-1.906, 9.524, 13.166], [-5.723, 5.721, 13.159], [1.91, 5.748, 13.162], [-1.897, 1.892, 13.175], [-1.875, 5.696, 15.032], [-1.945, 9.602, 15.013], [-5.733, 5.739, 14.991], [1.908, 5.684, 15.013], [-1.957, 1.941, 15.016], [-3.818, 5.703, 15.127], [-3.816, 9.548, 15.057], [0.017, 1.937, 15.128], [0.018, 5.691, 15.074], [-3.817, 1.959, 15.08], [-1.903, 3.816, 15.061], [-1.886, 7.632, 15.155], [-5.752, 3.819, 15.06], [-5.704, 7.626, 15.049], [1.889, 7.652, 15.139], [1.651, 7.462, 17.55], [2.995, 12.613, 17.841], [0.526, 10.246, 17.797], [2.026, 15.466, 17.556], [-0.258, 13.161, 17.625], [-2.68, 10.763, 17.792], [-1.356, 15.974, 17.798], [3.918, 9.768, 17.632], [4.16, 13.062, 20.645], [1.779, 10.654, 20.655], [-0.637, 8.274, 20.581], [0.789, 13.509, 20.659], [-1.593, 11.14, 20.675], [-0.119, 16.394, 20.614], [-2.532, 14.001, 20.65], [2.679, 7.784, 20.633], [5.893, 13.623, 23.396], [3.507, 11.237, 23.396], [1.121, 8.851, 23.396], [2.553, 14.1, 23.396], [0.167, 11.714, 23.396], [-2.22, 9.328, 23.396], [-0.788, 14.577, 23.396], [-3.174, 12.191, 23.396], [4.276, 14.675, 26.095], [1.89, 12.288, 26.095], [-0.496, 9.902, 26.095], [0.936, 15.152, 26.095], [-1.45, 12.766, 26.095], [-3.837, 10.38, 26.095], [5.231, 11.811, 26.095], [2.845, 9.425, 26.095]]}, "structure_relaxed_by_DFT": {"cell_angstrom": [[3.818, 7.636, 0.0], [-7.636, 3.818, 0.0], [0.0, 0.0, 31.595]], "elements": ["Sr", "Sr", "Sr", "Sr", "Sr", "O", "O", "O", "O", "O", "V", "V", "V", "V", "V", "O", "O", "O", "O", "O", "O", "O", "O", "O", "O", "Sr", "Sr", "Sr", "Sr", "Sr", "O", "O", "O", "O", "O", "V", "V", "V", "V", "V", "O", "O", "O", "O", "O", "O", "O", "O", "O", "O", "Sr", "Sr", "Sr", "Sr", "Sr", "O", "O", "O", "O", "O", "V", "V", "V", "V", "V", "O", "O", "O", "O", "O", "O", "O", "O", "O", "O", "In", "In", "In", "In", "In", "In", "In", "In", "In", "In", "In", "In", "In", "In", "In", "In", "In", "In", "In", "In", "In", "In", "In", "In", "In", "In", "In", "In", "In", "In", "In", "In"], "positions_angstrom": [[-3.818, 3.818, 5.658], [-3.818, 7.636, 5.658], [0.0, 0.0, 5.658], [0.0, 3.818, 5.658], [0.0, 7.636, 5.658], [-1.909, 5.727, 5.5], [-1.909, 9.545, 5.5], [-5.726, 5.727, 5.5], [1.909, 5.727, 5.5], [-1.909, 1.909, 5.5], [-1.908, 5.727, 7.398], [-1.908, 9.545, 7.398], [-5.726, 5.727, 7.398], [1.909, 5.727, 7.398], [-1.908, 1.909, 7.398], [-3.818, 5.727, 7.411], [-3.818, 9.545, 7.411], [0.0, 1.909, 7.411], [0.0, 5.727, 7.411], [-3.818, 1.909, 7.411], [-1.908, 3.818, 7.411], [-1.908, 7.636, 7.411], [-5.726, 3.818, 7.411], [-5.726, 7.636, 7.411], [1.909, 7.636, 7.411], [-3.818, 3.818, 9.326], [-3.818, 7.636, 9.326], [0.0, 0.0, 9.326], [0.0, 3.818, 9.326], [0.0, 7.636, 9.326], [-1.909, 5.727, 9.326], [-1.909, 9.545, 9.326], [-5.727, 5.727, 9.326], [1.909, 5.727, 9.326], [-1.909, 1.909, 9.326], [-1.905, 5.727, 11.228], [-1.907, 9.542, 11.226], [-5.723, 5.724, 11.226], [1.911, 5.726, 11.226], [-1.907, 1.903, 11.225], [-3.815, 5.725, 11.242], [-3.816, 9.543, 11.241], [0.004, 1.906, 11.243], [0.001, 5.724, 11.243], [-3.814, 1.907, 11.242], [-1.906, 3.815, 11.251], [-1.906, 7.634, 11.238], [-5.725, 3.814, 11.242], [1.912, 3.817, 11.246], [1.91, 7.633, 11.235], [-3.814, 3.822, 13.166], [-3.793, 7.627, 13.187], [-7.652, 3.819, 13.189], [0.006, 3.807, 13.168], [0.004, 7.631, 13.203], [-1.91, 5.735, 13.161], [-1.9, 9.532, 13.145], [-5.716, 5.717, 13.152], [1.909, 5.738, 13.148], [-1.894, 1.887, 13.157], [-1.857, 5.687, 14.999], [-1.923, 9.597, 14.977], [-5.724, 5.722, 14.981], [1.935, 5.664, 14.981], [-1.958, 1.948, 14.988], [-3.801, 5.7, 15.131], [-3.814, 9.536, 15.037], [0.008, 1.931, 15.114], [0.019, 5.675, 15.071], [-3.82, 1.944, 15.058], [-1.907, 3.807, 15.038], [-1.87, 7.632, 15.117], [-5.745, 3.816, 15.058], [-5.696, 7.621, 15.043], [1.895, 7.633, 15.129], [1.674, 7.463, 17.438], [3.257, 12.663, 17.734], [0.572, 10.275, 17.836], [2.13, 15.48, 17.441], [-0.109, 13.14, 17.468], [-2.67, 10.805, 17.779], [-1.171, 15.94, 17.798], [3.937, 9.787, 17.482], [4.114, 13.134, 20.602], [1.79, 10.678, 20.598], [-0.703, 8.325, 20.483], [0.759, 13.532, 20.531], [-1.624, 11.212, 20.607], [-0.138, 16.429, 20.604], [-2.565, 14.053, 20.506], [2.617, 7.802, 20.5], [5.821, 13.617, 23.179], [3.435, 11.231, 23.179], [1.049, 8.845, 23.179], [2.48, 14.094, 23.179], [0.094, 11.708, 23.179], [-2.292, 9.322, 23.179], [-0.86, 14.571, 23.179], [-3.246, 12.185, 23.179], [4.204, 14.669, 25.878], [1.818, 12.282, 25.878], [-0.568, 9.896, 25.878], [0.863, 15.146, 25.878], [-1.523, 12.76, 25.878], [-3.909, 10.374, 25.878], [5.158, 11.805, 25.878], [2.772, 9.419, 25.878]]}, "notes_on_the_results": {"known_limit": "There is no Hubbard U, and no spin unless the metal is a magnet, so the oxide's metal ions at the cut face may be poorly described. "}, "run_times": ["search of a film's placings with PET-MAD (107 atoms): 133 s on 16 vCPUs (AMD EPYC).", "r²SCAN+rVV10 relaxation of a slab, 5 runs (32 to 107 atoms): 37 to 243 s each on 16 vCPUs (AMD EPYC)."]}